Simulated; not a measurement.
{"formula": "SrMgAsF", "space_group": "P4/nmm", "property": "phonon spectrum", "method": {"name": "harmonic phonons by finite displacements in r²SCAN", "program": "The DFT code for the forces and phonopy 4.13 for the interpolation, with our own scripts for the force constants and sums", "known_error": "In our tests of r²SCAN on insulators without moments, the highest optical frequency at Γ, without any longitudinal shift, was typically 1.3% from the measured one (91 crystals) and the entropy at 298 K 1.2% (62), with nine in ten within about 6 and 4%, but one soft polar mode was 30% too low."}, "notes": ["The force constants are from frozen waves at 8 distinct wavevectors, on a superlattice that is at least 12 Å across.", "The LO–TO splitting is from Born charges and ε∞ found by perturbation theory with r²SCAN.", "The optical frequencies at Γ are without the shift of the longitudinal modes.", "The sums over the modes are given whether or not the crystal survives to each temperature, and leave out anharmonicity and thermal expansion.", "An instability between the calculated wavevectors could be missed, as could a weak one to a uniform strain.", "The Debye temperature is that of a Debye spectrum with the same mean frequency, and can lie far from the usual one, which rests on the sound waves.", "The dispersion's lines are in the reciprocal axes of the conventional cell, and run from Γ up to the wave that doubles the primitive cell. A point with * is interpolated, which is least sure for the lowest branches, and can make a real mode imaginary. At ζ = 0 the longitudinal modes have their shift for that direction.", "The remaining notes are on the crystal's structure and ground state.", "The gap in r²SCAN is typically 20 to 30% too narrow, by our tests."], "values": {"has_imaginary_modes": false, "highest_frequency_cm-1": 373, "optical_frequencies_at_gamma_cm-1": [67, 67, 99, 107, 107, 139, 139, 148, 180, 216, 222, 222, 222, 239, 239, 254, 272, 272, 322, 322, 338], "highest_longitudinal_frequency_at_gamma_cm-1": 351, "frequencies_at_zone_boundary_cm-1": {"Z": [43, 43, 46, 46, 71, 78, 109, 109, 139, 139, 168, 174, 216, 222, 222, 222, 239, 239, 272, 272, 322, 322, 333, 350], "R": [81, 81, 87, 87, 99, 99, 111, 111, 157, 157, 171, 171, 231, 231, 247, 247, 249, 249, 270, 270, 283, 283, 317, 317], "X": [83, 83, 86, 86, 104, 104, 111, 111, 155, 155, 169, 169, 232, 232, 247, 247, 248, 248, 270, 270, 283, 283, 315, 315], "M": [97, 97, 101, 101, 117, 117, 146, 146, 164, 164, 171, 171, 194, 194, 201, 201, 226, 226, 243, 243, 299, 299, 373, 373], "A": [104, 104, 105, 105, 111, 111, 143, 143, 164, 164, 169, 169, 194, 194, 201, 201, 228, 228, 242, 242, 301, 301, 371, 371]}, "dispersion_cm-1": {"(ζ, 0, 0)": {"ζ = 0": [0, 0, 0, 67, 79, 99, 107, 107, 139, 139, 148, 180, 216, 222, 222, 230, 239, 254, 272, 272, 303, 322, 322, 338], "ζ = 1/8*": [27, 27, 47, 72, 84, 95, 106, 118, 138, 145, 148, 175, 217, 223, 223, 237, 242, 250, 270, 273, 304, 311, 320, 337], "ζ = 1/4*": [51, 55, 79, 85, 91, 96, 102, 133, 136, 150, 158, 170, 221, 224, 229, 243, 249, 251, 265, 274, 288, 305, 312, 333], "ζ = 3/8*": [71, 78, 84, 90, 96, 98, 109, 124, 150, 152, 166, 170, 227, 233, 237, 237, 256, 261, 265, 266, 274, 299, 308, 325], "ζ = 1/2": [83, 83, 86, 86, 104, 104, 111, 111, 155, 155, 169, 169, 232, 232, 247, 247, 248, 248, 270, 270, 283, 283, 315, 315]}, "(ζ, ζ, 0)": {"ζ = 0": [0, 0, 0, 67, 79, 99, 107, 107, 139, 139, 148, 180, 216, 222, 222, 230, 239, 254, 272, 272, 303, 322, 322, 338], "ζ = 1/8*": [38, 44, 59, 73, 92, 94, 115, 117, 144, 145, 149, 173, 215, 219, 224, 238, 247, 247, 264, 278, 306, 307, 310, 341], "ζ = 1/4": [72, 77, 87, 89, 90, 117, 122, 138, 152, 155, 156, 169, 209, 213, 224, 237, 241, 241, 268, 270, 273, 290, 332, 354], "ζ = 3/8*": [85, 92, 98, 105, 108, 113, 143, 149, 156, 161, 165, 169, 200, 205, 214, 220, 225, 234, 241, 247, 292, 298, 360, 367], "ζ = 1/2": [97, 97, 101, 101, 117, 117, 146, 146, 164, 164, 171, 171, 194, 194, 201, 201, 226, 226, 243, 243, 299, 299, 373, 373]}, "(0, 0, ζ)": {"ζ = 0": [0, 0, 0, 67, 67, 107, 107, 124, 139, 139, 148, 180, 216, 222, 222, 222, 239, 239, 272, 272, 322, 322, 332, 351], "ζ = 1/8*": [12, 12, 19, 65, 65, 107, 107, 119, 139, 139, 152, 179, 216, 222, 222, 222, 239, 239, 272, 272, 322, 322, 332, 351], "ζ = 1/4*": [24, 24, 38, 61, 61, 106, 108, 108, 139, 139, 159, 178, 216, 222, 222, 222, 239, 239, 272, 272, 322, 322, 333, 351], "ζ = 3/8*": [35, 35, 54, 54, 56, 91, 109, 109, 139, 139, 165, 176, 216, 222, 222, 222, 239, 239, 272, 272, 322, 322, 333, 351], "ζ = 1/2": [43, 43, 46, 46, 71, 78, 109, 109, 139, 139, 168, 174, 216, 222, 222, 222, 239, 239, 272, 272, 322, 322, 333, 350]}}, "density_of_states": {"bin_width_cm-1": 20, "percent_of_modes": [0, 1, 2, 5, 10, 10, 4, 10, 8, 0, 6, 13, 9, 6, 6, 3, 3, 3, 1]}, "mean_frequency_cm-1": 190, "mean_frequency_by_element_cm-1": {"Sr": 118, "Mg": 259, "As": 145, "F": 240}, "debye_temperature_of_the_mean_frequency_K": 365, "widest_gap_cm-1": 14, "branch_groups": [{"branches": 12, "range_cm-1": [0, 180], "kinetic_energy_percent": {"Sr": 47, "As": 45}}, {"branches": 12, "range_cm-1": [194, 373], "kinetic_energy_percent": {"F": 47, "Mg": 45}}], "zero_point_energy_meV_per_atom": 35.4, "vibrational_free_energy_meV_per_atom": {"50 K": 35, "100 K": 32, "200 K": 15, "298 K": -12, "600 K": -138, "1000 K": -363}, "vibrational_entropy_J_per_K_mol_atoms": {"50 K": 2.8, "100 K": 9.7, "200 K": 22.1, "298 K": 30.9, "600 K": 47.6, "1000 K": 60.2}, "isochoric_heat_capacity_J_per_K_mol_atoms": {"50 K": 6.0, "100 K": 14.2, "200 K": 21.0, "298 K": 23.0, "600 K": 24.4, "1000 K": 24.8}, "isochoric_specific_heat_at_298_K_J_per_g_K": 0.447, "mean_on_site_force_constant_N_per_m": {"Sr": 84, "Mg": 104, "As": 106, "F": 67}, "rms_displacement_along_one_axis_at_298_K_Å": {"Sr": 0.1, "Mg": 0.096, "As": 0.091, "F": 0.106}, "rms_displacement_along_one_axis_at_0_K_Å": {"Sr": 0.044, "Mg": 0.056, "As": 0.043, "F": 0.064}, "rms_displacement_by_axis_at_298_K_Å": {"Sr": {"c": 0.104, "perpendicular to c": 0.099}, "Mg": {"c": 0.11, "perpendicular to c": 0.088}, "As": {"c": 0.095, "perpendicular to c": 0.089}, "F": {"c": 0.109, "perpendicular to c": 0.105}}}, "structure": {"origin_choice": 2, "cell": {"a": 4.261, "c": 9.153}, "sites": [["Sr", "2c", 0.25, 0.25, 0.3567], ["Mg", "2a", 0.75, 0.25, 0], ["As", "2c", 0.25, 0.25, 0.8263], ["F", "2b", 0.75, 0.25, 0.5]], "relaxed_in": "r²SCAN", "starting_structure": "a calculated one, made by putting other elements into a structure from the Materials Project or the Crystallography Open Database and relaxing it with the learned potential PET-OMat"}, "ground_state": {"method": "r²SCAN", "program": "dft", "energy_above_hull_meV_per_atom": 19, "magnetic_order": "none"}, "notes_on_the_results": {"notes": ["The zone's boundary is listed only where a wave doubles the cell. The softest mode there has 83% of its kinetic energy on Sr and 16% on F, and moves the atoms mostly perpendicular to c."]}, "run_times": {"this_property": ["r²SCAN single point, 9 runs (8 atoms, 128 k-points): 8 to 22 s each on 4 vCPUs (AMD EPYC), summing to 2.9 min.", "r²SCAN single point, 24 runs: from 10 s (16 atoms, 64 k-points) to 27 s (32 atoms, 32 k-points) on 16 vCPUs (AMD EPYC), summing to 6.7 min.", "r²SCAN DFPT permittivity and Born charges with their ground state (8 atoms, 100 k-points, 324-point k-mesh for the density and further k-points of its own for the field's response): 62 s on 4 vCPUs (AMD EPYC).", "phonopy, phonon spectrum and thermal properties from given force constants (8 atoms): 2 s on 4 vCPUs (AMD EPYC).", "phonopy, phonon density of states from given force constants (8 atoms): 2 s on 4 vCPUs (AMD EPYC).", "phonopy, phonon dispersion from given force constants (8 atoms): 2 s on 4 vCPUs (AMD EPYC).", "Together these used 2.0 vCPU-hours."]}}